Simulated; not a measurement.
{"formula": "Rb2Li4Gd4S9", "space_group": "C2/m", "property": "relaxed structure and formation energy", "method": {"name": "r²SCAN", "program": "dft", "known_error": "On compounds other than oxides and halides in our tests, it missed measured formation enthalpies by 0.06 eV per atom and volumes by 1.6% on average. Its competing phases and elements may have used any of our builds. Put on one zero, their energies agreed within 0.13 meV per atom in nine of ten, but about one magnetic run in fifty ended in another state."}, "notes": ["A learned potential took the relaxation's first steps, and DFT finished it. No distortion of lower symmetry was looked for, except any that an order of spins or orbitals brings, so the crystal may be unstable against one.", "The hull is built from a list of measured and predicted phases of these elements, in the same method. Most of those were relaxed by a learned potential and then loosely by DFT, which in a few left the potential's cell as it was.", "A label such as Li1 counts that element's sites, in the structure's order.", "Our list of phases has no other structure of this formula, so none was compared.", "The gap in r²SCAN is typically 20 to 30% too narrow, by our tests.", "r²SCAN can choose the wrong magnetic order, or give one to a crystal that really has none."], "values": {"formation_energy_eV_per_atom": -2.003, "energy_above_hull_meV_per_atom": 5, "cohesive_energy_eV_per_atom": 4.66, "band_gap_eV": 2.31, "gap_is_direct": false, "least_direct_gap_eV": 2.34, "density_g_per_cm3": 4.17, "volume_Å3_per_atom": 23.4, "magnetic_order": "antiferromagnetic", "kind_of_order_is_decided_in_this_method": true, "net_moment_μB_per_formula_unit": 0.0, "dimensions_of_bonding": 3, "is_polar": false, "nearest_neighbours_Å": {"Li–S": 2.38, "Gd–S": 2.72, "Rb–S": 3.34}, "neighbours": {"Rb": "8 S at 3.34 to 3.81 Å and 2 Li at 3.75 Å [1 more S at 4.43 Å]", "Li1": "4 S (1 at 2.40, 2 at 2.41 and 1 at 2.50 Å) [LiS₄ tetrahedron, angles 103 to 124°]", "Li2": "4 S (1 at 2.38, 2 at 2.47 and 1 at 2.60 Å) [LiS₄ tetrahedron, angles 103 to 115°]", "Gd1": "6 S (3 at 2.73, 1 at 2.78 and 2 at 2.82 Å) [GdS₆ octahedron, angles 84 to 96°]", "Gd2": "6 S at 2.72 to 2.89 Å [GdS₆ octahedron, angles 82 to 98°]", "S1": "4 Gd at 2.89 Å and 2 Rb at 3.81 Å", "S2": "2 Li at 2.47 Å (111° apart), 3 Gd (1 at 2.78 and 2 at 2.82 Å) and 1 Rb at 3.34 Å", "S3": "1 Li at 2.40 Å, 3 Gd (2 at 2.77 and 1 at 2.78 Å) and 2 Rb at 3.41 Å", "S4": "2 Li at 2.41 Å (115° apart), 2 Gd at 2.72 and 2.73 Å and 2 Rb at 3.36 Å", "S5": "3 Li (1 at 2.38, 1 at 2.50 and 1 at 2.60 Å), 2 Gd at 2.73 Å and 2 Rb at 3.74 Å"}, "shortest_distances_of_other_pairs_Å": {"Li–Li": 2.68, "Li–Gd": 3.33}, "lowest_mixture_of_other_formulas": [{"formula": "RbLiGd2S4", "space_group": "Cmcm", "share_of_atoms": 0.842, "formation_energy_eV_per_atom": -2.101, "structure_is_by_analogy": true}, {"formula": "Li2S", "space_group": "Fm-3m", "share_of_atoms": 0.158, "formation_energy_eV_per_atom": -1.511, "structure_is_from": "the Materials Project"}], "energy_above_that_mixture_meV_per_atom": 5}, "structure": {"cell": {"a": 14.217, "b": 4.065, "c": 16.334, "beta": 109.57}, "sites": [["Rb", "4i", 0.0238, 0, 0.7743], ["Li", "4i", 0.2563, 0, 0.2303], ["Li", "4i", 0.4378, 0, 0.5462], ["Gd", "4i", 0.2338, 0, 0.6054], ["Gd", "4i", 0.3467, 0, 0.9484], ["S", "2a", 0, 0, 0], ["S", "4i", 0.1447, 0, 0.4256], ["S", "4i", 0.2935, 0, 0.0976], ["S", "4i", 0.3375, 0, 0.7792], ["S", "4i", 0.3871, 0, 0.3777]], "relaxed_in": "r²SCAN", "before_relaxation": {"source": "a guess, made by putting other elements into another crystal's structure, and relaxing or resizing it with learned potentials", "space_group": "C2/m", "cell": {"a": 14.239, "b": 4.086, "c": 16.376, "beta": 109.58}, "sites": [["Rb", "4i", 0.024, 0, 0.774], ["Li", "4i", 0.2557, 0, 0.2303], ["Li", "4i", 0.4372, 0, 0.546], ["Gd", "4i", 0.2336, 0, 0.6052], ["Gd", "4i", 0.3464, 0, 0.9482], ["S", "2a", 0, 0, 0], ["S", "4i", 0.1445, 0, 0.4257], ["S", "4i", 0.2928, 0, 0.0973], ["S", "4i", 0.3374, 0, 0.7792], ["S", "4i", 0.3871, 0, 0.3785]]}}, "notes_on_the_results": {"notes": ["Through its 4 S, Li1 shares edges with 4 Gd, and corners with 4 Li (Li–S–Li 115 to 151°) and 1 Gd. Through its 4 S, Li2 shares edges with 1 Li and 3 Gd, and corners with 4 Li (Li–S–Li 111 to 151°) and 4 Gd. Through its 6 S, Gd1 shares edges with 5 Li and 4 Gd, and corners with 4 Li and 1 Gd (Gd–S–Gd 152°). Through its 6 S, Gd2 shares edges with 2 Li and 5 Gd, and corners with 1 Li and 3 Gd (Gd–S–Gd 152 to 180°). That count leaves out Rb.", "The formation energy is relative to bcc Rb, bcc Li, ferromagnetic hcp Gd and orthorhombic S₈.", "The relaxed crystal is itself among the listed phases, one built by analogy with a form of Rb₂Gd₄Cu₄S₉.", "The band gap is indirect, from the zone-boundary point k = (0, 0, 0.5) to the zone-boundary point k = (1, 0, −0.5). The least direct gap lies at the zone-boundary point k = (1, 0, 0). Here k is in the reciprocal axes of the conventional cell."]}, "run_times": {"relaxation_and_ground_state": ["The learned potential PET-OMat, first guess at the structure, which DFT may not use (19 atoms): 7 s on 4 vCPUs (Intel Xeon).", "r²SCAN single point, 24 runs (spin-polarised): from 6 s (38 atoms, 12 k-points, light settings) to 35 s (19 atoms, 108 k-points) on 16 vCPUs, summing to 5.2 min.", "r²SCAN single point, 11 runs (19 atoms, spin-polarised, light settings): from 17 s (24 k-points) to 42 s (30 k-points) on 4 vCPUs (Intel Xeon), summing to 4.6 min.", "r²SCAN relaxation (19 atoms, 36 k-points, spin-polarised, 6 steps): 26 s on 16 vCPUs (Intel Xeon).", "r²SCAN single point with band energies, 2 runs (19 atoms, 108 k-points, spin-polarised): 30 s (bands at 15 k-points) and 36 s (bands at 50 k-points) on 16 vCPUs.", "Together these used 2.1 vCPU-hours."]}}